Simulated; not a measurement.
{"property": "adsorption energy", "adsorbate": "C6H6", "adsorbate_name": "benzene", "adsorbate_formula": "C6H6", "surface": "bare Ir(111)", "series": ["Adsorption of substituted benzenes on bare Ir(111), changing the substituent", "Adsorption of aromatic rings on bare Ir(111), changing the ring", "Adsorption of C6H6 on the close-packed faces of bare metals, changing the metal"], "definition": "The energy of the slab with one adsorbate, less those of the relaxed clean slab and the free adsorbate, so that a negative one means binding. It has no zero-point, thermal or spin–orbit term.", "method": "Plane-wave PAW DFT, with a dipole correction and Gaussian smearing of 0.2 eV, extrapolated to none. r²SCAN+rVV10 relaxed the slabs at a cutoff of 570 eV with a shifted 2×2 mesh, and their energies are single points with a shifted 3×3 mesh. rev-vdW-DF2 and vdW-DF2 each relaxed the lowest structure and its references again, with no search of its own (so a looser form may be lower in it) and with the slab scaled to its own lattice, at 510 eV (570 for vdW-DF2). The free adsorbate is in a box, at Γ with 0.01 eV of smearing, relaxed from a conformer that the learned potential OrbMol chose. The DFT code's cutoffs are the middle of a smooth edge, and its single points have its search for lower electronic states. The slab's runs have no spin.", "slab": "The slab was cut from the bulk crystal, with 4 atomic layers. The lowest 2 are held at the bulk's places. Its cell has 64 Ir, and one adsorbate on one side, which is 0.98 per nm².", "search": "The learned potential PET-MAD with D3 and another learned potential proposed poses from 240 starts and 54 further moves. DFT took a few steps in 4 trials, and went on to relax 2. The search was for the whole molecule, and didn't look for its reactions, whose products may lie much lower. Starts were put in contact, so a barrier may lie between the gas and a structure here.", "known_errors": "Against 16 measured energies of NH₃ and small organic molecules on Cu, Ag, Au and Pt, r²SCAN+rVV10 failed our check. It missed them by 0.22 eV on average (31% of their mean), always binding too strongly, and changes between like cases by 0.22 eV (42%). The other methods' errors in the energies were 11% in rev-vdW-DF2, 34% in vdW-DF2 and 55% in RPBE (4 cases). Against the RPA on its own structures, on Cu, Ru, Mo and TiN, r²SCAN+rVV10 bound molecules more strongly by 0.42 eV on average (44%, in 38 cases), and atoms and radicals by 0.45 eV (12%, in 17). rev-vdW-DF2 did so by 21% and 13%. In 70 random cases, two searches that were at least as thorough as this one differed by over 0.05 eV in five (by up to 1.2 eV, or about 50%), and in a sixth only one of them found a minimum with the molecule whole. So a lower structure is missed in a few per cent or more. In 25 cases, 1.3 to 2 times the area moved the energy by 0.02 eV on average (1%), and 0.19 at most. On ten metallic faces two more held layers moved CO's and O's energies by 0.06 eV on average (2%), and by 0.13 at most. ", "log10_of_the_desorption_rate_per_s": {"about": "Only an estimate, which takes the binding energy for the barrier. Its prefactor of 1e16 per second is assumed, and could be off by two or three powers of ten. Each 0.1 eV of error in the energy is about another, and r²SCAN+rVV10 mostly binds too strongly, so the true rate is probably higher, and may lie outside the range. A reaction may come first.", "150 °C": {"r²SCAN+rVV10": -13, "range_over_the_functionals": [-13, 13]}, "300 °C": {"r²SCAN+rVV10": -5, "range_over_the_functionals": [-5, 14]}}, "in_r²SCAN+rVV10": {"geometry": {"about": "A bond here is a distance within 0.4 Å of the sum of two covalent radii, or 0.3 Å with H.", "binding": "6 of its C are each bonded to 1 Ir of the surface.", "bonds_to_the_surface": {"adsorbate C (which had bonds to 2 C and 1 H) to surface Ir": {"ang": [2.17, 2.19, 2.19, 2.19, 2.19, 2.19], "bond_index_ICOBI": [0.54, 0.53, 0.4, 0.4, 0.4, 0.4]}}, "height_of_its_lowest_C_over_the_outermost_Ir_ang": 2.1, "its_most_changed_bonds_free_and_adsorbed_ang": {"C–C": [[1.39, 1.476], [1.39, 1.475], [1.39, 1.473], [1.39, 1.473]]}, "largest_move_in_the_slab_but_for_H_ang": {"Ir": 0.15}, "shortest_distance_to_its_periodic_images_ang": 6.58}, "parts_of_the_energy_eV": {"straining_the_slab": 0.43, "straining_the_adsorbate": 1.87, "joining_the_two_in_those_shapes": -4.71}, "rVV10's_term_within_the_whole_eV": -0.76, "bader_charges_e": {"net_on_the_adsorbate's_atoms": -0.13, "at_its_closest_bonds_before_and_after": {"adsorbate C (which had bonds to 2 C and 1 H)": [-0.01, -0.06], "surface Ir": [-0.07, 0.05]}}, "dipole_of_the_free_adsorbate_debye": 0.0, "work_function_clean_and_covered_eV": [5.63, 4.41], "d_band_centre_of_the_clean_site_from_the_fermi_level_eV": {"Ir": -2.32}, "other_relaxed_structures": [{"binding": "6 of its C are each bonded to 1 Ir of the surface.", "closest_bonds": ["adsorbate C (which had bonds to 2 C and 1 H) to surface Ir, 2.18 Å", "adsorbate C (which had bonds to 2 C and 1 H) to surface Ir, 2.18 Å"], "energy_from_the_same_zero_eV": -2.35}], "structure": {"about": "In Å, from the slab's nearest atom, with z along the outward normal.", "cell_ang": [[10.844, 0.0, 0.0], [-5.422, 9.391, 0.0], [0.0, 0.0, 28.0]], "adsorbate": ["C -0.01 -3.85 2.00", "C -1.24 -3.05 2.05", "C -1.24 -1.62 2.05", "C -0.01 -0.81 2.01", "C 1.22 -1.62 2.05", "C 1.22 -3.05 2.06", "H -0.01 -4.74 2.63", "H -2.14 -3.55 2.39", "H -2.14 -1.12 2.40", "H -0.01 0.07 2.66", "H 2.12 -1.12 2.39", "H 2.12 -3.55 2.40"], "nearest_atoms_of_the_slab": ["Ir 0.00 0.00 0.00", "Ir -0.01 -4.68 -0.02", "Ir -1.45 -2.33 0.00", "Ir 1.44 -2.34 0.00", "Ir 2.75 0.04 -0.14", "Ir -2.75 -4.73 -0.13", "Ir -2.76 0.04 -0.14", "Ir 2.75 -4.73 -0.14", "Ir -4.11 -2.34 -0.14", "Ir 4.10 -2.34 -0.14", "Ir 1.34 -7.03 -0.12", "Ir -1.36 -7.03 -0.13", "Ir -1.35 2.35 -0.12", "Ir 1.34 2.35 -0.12"]}}, "as_the_other_functionals_relaxed_it": {"rev-vdW-DF2": {"lattice_longer_by_percent": 0.6, "bond_from_its_C_to_Ir_ang": 2.18}, "vdW-DF2": {"lattice_longer_by_percent": 4.0, "bond_from_its_C_to_Ir_ang": 2.27}}, "orbital_levels_from_the_vacuum_eV": {"about": "An empty level within 1.2 eV of the vacuum is left out.", "r²SCAN+rVV10": {"free_adsorbate": {"highest_filled": -6.51}}}, "runs_below": "They are those on the slab with its adsorbate, and any that ran out of memory. The references' had like inputs, and are left out with their warnings. The first steps were stopped after six on purpose, which the DFT code can call a failure.", "run_times": ["relaxations with a learned potential, and not DFT (76 atoms): 21 s on one shared H100.", "search for poses with the learned potential PET-MAD-S 1.6.0 and D3 (76 atoms): 1,112 s on 16 vCPUs (AMD EPYC).", "r²SCAN+rVV10 first steps from several poses in the DFT code (76 atoms): 1,010 s on 8 vCPUs (AMD EPYC).", "r²SCAN+rVV10 single point, 2 runs (76 atoms): 426 to 987 s each on 8 vCPUs (AMD EPYC).", "rev-vdW-DF2 relaxation (76 atoms): 94 s on 8 vCPUs (AMD EPYC).", "rev-vdW-DF2 single point (76 atoms): 142 s on 8 vCPUs (AMD EPYC).", "vdW-DF2 relaxation (76 atoms): 267 s on 8 vCPUs (AMD EPYC).", "vdW-DF2 single point (76 atoms): 171 s on 8 vCPUs (AMD EPYC)."]}